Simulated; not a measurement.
{"formula": "CsIn2TiCl6", "space_group": "C2/m", "property": "refractive index and optical absorption", "method": {"name": "r²SCAN+U+rVV10 by independent particles, moved to HSE06's gap, without excitons, local fields, phonons or spin–orbit coupling", "program": "dft", "known_error": "We have no test on magnets, and in our tests on 54 other crystals with direct gaps over 1.2 eV, it missed the refractive index measured below the gap by 3% on average."}, "notes": ["In a magnet one shift for all transitions is crude, and those within an ion's own shell, which colour many such crystals, are missing.", "Spin–orbit coupling, which is left out, may change the gap and this spectrum.", "The onsets share the error of HSE06's gap. In our tests on 44 magnetic insulators of 3d metals, HSE06 missed the measured gap, mostly an edge of absorption, by 0.7 eV on average, and was usually too wide.", "The remaining notes are on the crystal's structure and ground state.", "In our tests on five chlorides and bromides, the gap in r²SCAN with a U was up to 1.5 eV too narrow.", "r²SCAN+U+rVV10 can choose the wrong magnetic order, or give one to a crystal that really has none.", "A U can give moments to a compound with one d electron that really has none, as it does the metal SrVO₃, and VO₂, whose ions really pair.", "With a U, an order of the d orbitals can distort a crystal far more than it really does."], "values": {"refractive_index_at_long_wavelengths": 1.89, "electronic_permittivity": 3.57, "refractive_index_at_589_nm": 1.95, "refractive_index_at_589_nm_by_polarisation": {"at 18° from c": 1.93, "along b": 1.95, "at 41° from a": 1.98}, "birefringence_at_long_wavelengths": 0.039, "birefringence_at_589_nm": 0.049, "abbe_number": null, "onset_of_direct_absorption_at_1_per_μm_eV": 3.43, "onset_above_band_gap_eV": 0.82, "onset_of_direct_absorption_at_10_per_μm_eV": 4.67, "direct_absorption_at_589_nm_per_μm": 0, "efficiency_of_an_ideal_solar_cell_0.5_μm_thick_by_direct_absorption_percent": 2.4}, "structure": {"cell": {"a": 11.811, "b": 7.018, "c": 8.238, "beta": 112.71}, "sites": [["Cs", "2a", 0, 0, 0], ["In", "4i", 0.2101, 0, 0.679], ["Ti", "2d", 0, 0.5, 0.5], ["Cl", "4i", 0.323, 0, 0.2315], ["Cl", "8j", 0.0929, 0.2541, 0.3779]], "relaxed_in": "r²SCAN+U+rVV10 (U = 1.4 eV on Ti)", "starting_structure": "a calculated one from the Alexandria database"}, "ground_state": {"method": "r²SCAN+U+rVV10", "program": "dft", "energy_above_hull_meV_per_atom": 45, "magnetic_order": "antiferromagnetic"}, "notes_on_the_results": {"notes": ["Every transition is moved up by 0.87 eV, which makes the least direct gap 2.67 eV, as in HSE06. The band gap in HSE06 is 2.61 eV, and without phonons nothing is absorbed between the two.", "The transition across r²SCAN+U+rVV10's least direct gap is forbidden or nearly so: its Kane energy 2|p|²/m is under 0.01 eV. The first transition at that point whose mean Kane energy is 1 eV or more lies 2.35 eV higher.", "Direct absorption that is under 1 per μm, but can still matter in a thick piece, begins at the least direct gap of 2.67 eV.", "Some polarisation reaches 1 per μm at 3.41 eV, and at 4.04 eV all of them do, a spread of 0.63 eV. The first polarisation lies at 50° from c and the last at 26° from a, 89° apart.", "Up to 10 eV, the mean ε₂, smoothed by 0.1 eV, has peaks of 4.9 at 6.5 eV and 3.5 at 7.9 eV.", "The mean index rises by 0.0545 from 656 to 486 nm, for an Abbe number of 17.5, which doesn't count, since the crystal absorbs at or near those wavelengths.", "Sunlight (AM1.5G) offers 4.9 mA/cm² above the band gap of 2.61 eV, of which a film 500 nm thick on a mirror, with no reflection at its front, absorbs 1.2 by direct transitions. With only the radiative loss of a perfect absorber with that gap, a film's efficiency would be 2.4%.", "The remaining notes are on the crystal's structure and ground state.", "The crystal's relaxation began in space group R3 with 10 atoms in the primitive cell, and didn't keep that symmetry, though it ended within 0.03 Å of some that it had lacked."]}, "run_times": {"this_property": ["HSE06 single point with band energies (20 atoms, 18 k-points, bands at 6 k-points, spin-polarised): 88 s on 32 vCPUs (Intel Xeon).", "r²SCAN+U+rVV10 single point with independent-particle optics (20 atoms, 72 k-points, 208 bands, k·p interpolation between the k-points, spin-polarised): 5.1 min on 16 vCPUs (Intel Xeon).", "r²SCAN+U+rVV10 single point with independent-particle optics (20 atoms, 72 k-points, 1 k-point for the optics, 49 empty bands, spin-polarised): 95 s on 16 vCPUs (AMD EPYC).", "Together these used 2.6 vCPU-hours."]}}